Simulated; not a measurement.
{"formula": "RbCoOsP2", "space_group": "I-4m2", "property": "electric field gradients and quadrupole couplings", "method": {"name": "r²SCAN", "program": "dft", "known_error": "These runs use's own PAW data, which differ from the ground state's."}, "notes": ["The gradients are for atoms at rest. Vzz is the tensor's principal value of largest size. A coupling is the size of eQVzz/h, for the isotope's tabulated quadrupole moment Q (Stone, IAEA, INDC(NDS)-0833, 2021).", "Spin–orbit coupling is left out, which can move the gradients at and beside Os. In our tests it moved some heavy elements' by next to nothing, and Bi's in Bi₂Se₃ by over half.", "We haven't compared a gradient at Os with measurement, so the known error doesn't cover it."], "caution": "Some of these results are doubtful; see the notes after them.", "structure": {"cell": {"a": 3.816, "c": 13.883}, "sites": [["Rb", "2a", 0, 0, 0], ["Co", "2c", 0, 0.5, 0.25], ["Os", "2d", 0, 0.5, 0.75], ["P", "4e", 0, 0, 0.3384]], "relaxed_in": "r²SCAN", "starting_structure": "a calculated one from the Open Quantum Materials Database"}, "values": {"sites": {"Rb": {"Vzz_1e21_V_per_m2": -4.5, "asymmetry": 0.0, "isotope": "87Rb", "quadrupole_coupling_size_MHz": 14.5, "highest_NQR_line_MHz": 7.26}, "Co": {"Vzz_1e21_V_per_m2": -0.68, "asymmetry": 0.0, "isotope": "59Co", "quadrupole_coupling_size_MHz": 6.91, "highest_NQR_line_MHz": 1.48}, "Os": {"Vzz_1e21_V_per_m2": 18.3, "asymmetry": 0.0, "Vzz_axis": "along c", "isotope": "189Os", "quadrupole_coupling_size_MHz": 381, "highest_NQR_line_MHz": 191}, "P": {"Vzz_1e21_V_per_m2": -3.25, "asymmetry": 0.86}}}, "ground_state": {"method": "r²SCAN", "program": "dft", "energy_above_hull_meV_per_atom": 0, "magnetic_order": "none"}, "notes_on_the_results": {"notes": ["By Löwdin's projections in the DFT code, Os's d orbitals hold 7.21 electrons, and dxy + dx²−y² − (dxz + dyz)/2 − dz² is −0.29, with z along the axis of Vzz. These counts move charge from anions to cations, so they compare only between sites with like neighbours, and to about 0.03 electron. A positive imbalance makes Vzz more positive, but uneven p orbitals, which aren't counted, often outweigh it.", "At Rb, Co and P, a coarser mesh of k-points may change the gradient by up to a quarter, or by 0.04 × 10²¹ V/m² where it is small.", "Where the asymmetry is near 1, Vzz's sign and axis say little."]}, "run_times": {"this_property": ["r²SCAN single point with electric field gradients (5 atoms, 3,888 k-points): 92 s on 4 vCPUs (Intel Xeon).", "r²SCAN single point with electric field gradients on a coarser k-mesh as a check (5 atoms, 1,944 k-points): 44 s on 4 vCPUs (Intel Xeon).", "r²SCAN single point (5 atoms, 972 k-points): 25 s on 4 vCPUs (Intel Xeon).", "Together these used 11 vCPU-minutes."]}}